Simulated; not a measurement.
{"formula": "La3Au7Ge4", "space_group": "C2/m", "property": "core-level shift in X-ray photoemission", "of": {"line": "Au 4f", "reference": "gold, in space group 225"}, "method": {"name": "r²SCAN without spin–orbit coupling, with a core electron lifted to the Fermi level on one atom in a supercell of 42 atoms, and the valence electrons relaxed (ΔSCF). Our own script subtracts the reference crystal's result", "program": "VASP 6.6.1", "known_error": "In our tests on 43 lines of metals it missed the measured shifts by 0.3 eV on average, and Pd's and Pt's in intermetallics were about 0.6 too high."}, "notes": ["The sites of Au are numbered as the structure lists them, and a value without a site is the mean over its atoms.", "A positive shift is a higher binding energy than the reference's. The initial-state part is from the level's depth in the ground state, and the screening part is positive where the hole is screened less well than in the reference. Satellites, vibrations and surfaces are left out.", "The level's depth is from the crystal's own cell, and the screening part from two runs of the supercell with the same settings, with the hole and without. There the hole's atom is a species of its own, and the others may have softer PAW files.", "The reference was calculated at its measured structure."], "structure": {"cell": {"a": 16.578, "b": 4.475, "c": 9.754, "beta": 125.68}, "sites": [["La", "2a", 0, 0, 0], ["La", "4i", 0.3099, 0, 0.3082], ["Au", "2c", 0, 0, 0.5], ["Au", "4i", 0.1465, 0, 0.4084], ["Au", "4i", 0.3338, 0, 0.974], ["Au", "4i", 0.4906, 0, 0.6978], ["Ge", "4i", 0.1306, 0, 0.8481], ["Ge", "4i", 0.3318, 0, 0.7073]], "relaxed_in": "r²SCAN", "starting_structure": "a calculated one from the Alexandria database"}, "values": {"binding_energy_from_the_fermi_level_eV": 84.46, "binding_energy_shift_eV": 0.46, "initial_state_part_eV": 0.48, "screening_part_eV": -0.02, "binding_energy_from_the_fermi_level_by_site_eV": {"Au1": 84.18, "Au2": 84.49, "Au3": 84.73, "Au4": 84.31}, "binding_energy_shift_by_site_eV": {"Au1": 0.18, "Au2": 0.49, "Au3": 0.73, "Au4": 0.31}, "initial_state_part_by_site_eV": {"Au1": 0.24, "Au2": 0.48, "Au3": 0.76, "Au4": 0.31}, "screening_part_by_site_eV": {"Au1": -0.07, "Au2": 0.01, "Au3": -0.03, "Au4": 0.0}, "counted_from": "the Fermi level", "reference_counted_from": "the Fermi level"}, "ground_state": {"method": "r²SCAN", "program": "our DFT code", "energy_above_hull_meV_per_atom": 30, "magnetic_order": "none"}, "run_times": {"this_property": ["VASP, r²SCAN ground state with its core levels, 2 runs: 14 s (1 atom, 23×23×23 k-mesh) and 15 min (14 atoms, 324 k-points) on 16 vCPUs.", "VASP, r²SCAN ΔSCF core-level binding energy from a ground state and a core-hole run, 5 runs: from 2.1 min (27 atoms, 4×4×4 k-mesh) to 17 min (42 atoms, 32 k-points) on 16 vCPUs, summing to 65 min.", "Together these used 21 vCPU-hours.", "Its runs, timed or not, include those on its reference."]}}